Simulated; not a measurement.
{"material": "amorphous Sb₃₀Te₇₀", "nominal_atomic_percent": {"Sb": 30.0, "Te": 70.0}, "how_its_cells_were_made": "A learned potential (a NEP) cooled 6 melts of about 100 atoms (starting temperature 1200 K) at 0.7 to 6.3 K/ps, under 0.3 GPa, and another, PET-MAD, annealed them. VASP, in r²SCAN+rVV10 without spin, then relaxed each glass's atoms and volume at 0 K. The melts were cooled under a load, which was chosen to bring six trial glasses near their measured densities. So fast a quench leaves more disorder than a real glass has, and the composition may really crystallise or unmix.", "cells": 6, "density": {"method": "The volume that VASP's r²SCAN+rVV10 gave after the learned potential's quench.", "known_error": "It was about 4% under the measured density in 32 chalcogenide glasses and films.", "g_per_cm3": 5.89}, "thermal_conductivity": {"method": "Calculated by the harmonic theory of Allen and Feldman, in r²SCAN+rVV10 without spin, by our plane-wave PAW DFT code. That relaxed each cell's atoms again at its volume, to 0.003 eV/Å, and found its force constants by perturbation theory, at 300 eV and Γ. They were interpolated to 4×4×4 wavevectors, with the long-ranged forces of the Born charges. Those forces are left out in cells 1, 2, 4 and 5, where the filled and empty levels at that k-point, which may be a defect's, lie within 0.5 eV, and the levels there are smeared by 0.05 eV. A mode's diffusivity sums its couplings to the others by the heat flux, and we gave that sum's delta function a Gaussian's standard deviation of 0.25 to 0.27 meV, which is four spacings of the lower half of the modes. The modes have Bose–Einstein statistics, and the structure is frozen at every temperature. Anharmonicity, the long free paths of sound waves, any electrons' heat and a film's interfaces are left out.", "known_error": "It usually reads low, and it failed its check on changes. For about 35 chalcogenide glasses and films at room temperature, it gave a median of about 0.75 of the measured value, and 0.6 to 1.15 for eight in ten. Most bulk selenides read about 0.7, as did Ge₂Sb₂Te₅, the best-measured film, while one laboratory's films and two Te-rich glasses mostly read high. It followed the changes among bulk Ge–Ga–Se glasses, but among like tellurides it did worse than assuming none. Other temperatures are unchecked, and many such glasses soften or crystallise below 600 K.", "numerical_tests": "In tests on about ten chalcogenide cells, another k-point moved the value at 300 K by up to 4%, and the recommended 500 eV by about 1% at most. Leaving out the Born charges' forces lowered it by 2 to 6%. VASP's force constants, with our own sum, gave 7% more in one cell. Twice the atoms moved GeSe₂'s by −1 ± 3%.", "cautions": ["Some of these results are doubtful; see the notes after them."], "at_300_k_w_per_m_k": 0.161, "its_standard_error_over_the_cells": 0.002, "by_cell_at_300_k_w_per_m_k": {"1": 0.167, "2": 0.155, "3": 0.163, "4": 0.163, "5": 0.154, "6": 0.166}, "thermal_diffusivity_at_300_k_mm2_per_s": 0.141, "by_temperature_w_per_m_k": {"100 K": 0.151, "150 K": 0.157, "200 K": 0.16, "250 K": 0.161, "300 K": 0.161, "400 K": 0.162, "500 K": 0.162, "600 K": 0.163}, "notes_on_the_results": {"cautions": ["In cells 3, 4, 5 and 6, some interpolated modes away from Γ are imaginary, and are left out."]}}, "minimum_thermal_conductivity": {"method": "Cahill and Pohl's formula, for comparison, with the speeds of sound from Voigt's averages of VASP's r²SCAN+rVV10 elastic constants. For those a learned potential proposed how the ions follow a strain.", "known_error": "It reads high. For about 35 chalcogenides, the value at 300 K was a median 1.3 times the measured one, and 1.1 to 2.1 for eight in ten. Such cells' Young's moduli average about 14% under the measured ones, so the speeds are probably a little low.", "longitudinal_and_transverse_speeds_km_per_s": [2.21, 1.16], "at_300_k_w_per_m_k": 0.23, "at_high_temperature_w_per_m_k": 0.23}, "thermodynamics": {"method": "Our harmonic sums over the same r²SCAN+rVV10 modes of our DFT code, at constant volume.", "known_error": "They weren't checked against measurements. They leave out anharmonicity, expansion, the glass transition and the configurational entropy.", "heat_capacity_j_per_g_k": {"100 K": 0.169, "150 K": 0.184, "200 K": 0.19, "250 K": 0.193, "300 K": 0.194, "400 K": 0.196, "500 K": 0.197, "600 K": 0.197}, "vibrational_entropy_at_300_k_j_per_k_and_mole_of_atoms": 51.2, "zero_point_energy_mev_per_atom": 16.4}, "vibrations": {"method": "Our sums over the same harmonic r²SCAN+rVV10 modes and Allen–Feldman diffusivities of our DFT code, with the cells pooled. A participation ratio is 1 where all atoms share a mode's energy equally.", "known_error": "They weren't checked against measurements. In four cells of various glasses, VASP's wavenumbers agreed within about 5 cm⁻¹ (root mean square). So small a cell describes the lowest band poorly, and overstates a localised mode's participation ratio.", "columns": ["per cent of the modes", "their mean diffusivity in mm²/s", "per cent of the conductivity at 300 K", "their mean participation ratio at Γ", "per cent of the infrared intensity at Γ, by the Born charges of cells 3 and 6"], "by_wavenumber_per_cm": {"0 to 20": [3.9, 0.495, 14.1, 0.42, 1.3], "20 to 40": [13.6, 0.273, 26.8, 0.52, 7.0], "40 to 60": [17.5, 0.187, 23.6, 0.51, 9.9], "60 to 80": [15.9, 0.134, 15.2, 0.44, 14.5], "80 to 100": [10.7, 0.084, 6.4, 0.3, 14.0], "100 to 120": [8.1, 0.063, 3.6, 0.2, 20.6], "120 to 140": [9.8, 0.069, 4.7, 0.26, 19.4], "140 to 160": [11.8, 0.05, 4.1, 0.27, 9.3], "160 to 180": [8.5, 0.026, 1.5, 0.16, 3.9], "180 to 200": [0.1, 0.0, 0.0, 0.02, 0.0]}}, "notes_on_the_results": {"remarks": ["5 of the 6 melts showed Bragg peaks at first, and ended amorphous only when cooled again, faster."]}, "run_times": ["r²SCAN+rVV10 relaxation, perturbation theory and Allen–Feldman sums in our DFT code, 4 runs (100 atoms): 3,091 to 3,688 s each on 16 vCPUs (AMD EPYC).", "r²SCAN+rVV10 relaxation, perturbation theory with a field and Allen–Feldman sums in our DFT code, 2 runs (100 atoms): 3,477 to 3,781 s each on 16 vCPUs (AMD EPYC)."]}